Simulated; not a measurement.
{"formula": "MnRu2", "space_group": "C2/m", "property": "plasma frequency and Fermi velocity", "method": {"name": "r²SCAN", "program": "The DFT code and BoltzTraP2 26.3.1", "known_error": "In our tests on 28 metals, its plasma frequencies missed the measured ones by 13% in the median and were mostly too high, most of all in the magnets Fe and FeSn, at 1.7 and 2.6 times the measured."}, "notes": ["BoltzTraP2 interpolated the bands from 5186 irreducible k-points. The sums over the Fermi surface are at 300 K, without spin–orbit coupling. The plasma frequency is Drude's, unscreened. All electrons are taken to have one mean free path λ, which isn't calculated. Correlations that make electrons heavier are left out.", "These are the figures of the magnetic order that is given, and can change much with that order.", "The remaining notes are on the crystal's structure and ground state.", "r²SCAN can give a metal moments that are too large, or that the real one lacks, and can choose the wrong order.", "r²SCAN's large moments on Mn made several metals' volumes over 5% too large in our tests."], "caution": "The crystal's structure or ground state is in some doubt; see the notes after the results.", "structure": {"cell": {"a": 9.666, "b": 2.722, "c": 6.357, "beta": 104.77}, "sites": [["Mn", "4i", 0.0254, 0, 0.3042], ["Ru", "4i", 0.3012, 0, 0.3601], ["Ru", "4i", 0.3593, 0, 0.9707]], "relaxed_in": "r²SCAN", "starting_structure": "a calculated one from the Alexandria database"}, "values": {"plasma_frequency_eV": 3.46, "rms_fermi_velocity_1e5_m_per_s": 2.91, "resistivity_times_mean_free_path_1e-16_ohm_m2": 13.3, "lowest_plasma_frequency_eV": 2.64, "highest_plasma_frequency_eV": 4.21, "resistivity_times_mean_free_path_along_best_axis_1e-16_ohm_m2": 9.54, "resistivity_times_mean_free_path_along_worst_axis_1e-16_ohm_m2": 19.7}, "ground_state": {"method": "r²SCAN", "program": "dft", "energy_above_hull_meV_per_atom": 26, "magnetic_order": "antiferromagnetic"}, "notes_on_the_results": {"notes": ["The plasma frequency is 4.21 eV along b, 3.36 along c and 2.64 normal to the bc plane, with a root mean square of 3.46. On their own k-mesh, these sums have 0.73 states per eV and atom at the Fermi level.", "The resistivity times λ is 9.54 × 10⁻¹⁶ Ω m² along b, 14.1 along c and 19.7 normal to the bc plane, with a harmonic mean of 13.3.", "The remaining notes are on the crystal's structure and ground state.", "In its magnetic order, a distortion strains the crystal by up to 0.3% and shifts atoms by up to 0.02 Å, which is averaged out in the structure that is given."]}, "run_times": {"this_property": ["r²SCAN single point with band energies, 22 runs (12 atoms, 540 k-points, spin-polarised): from 23 s to 74 s (both of those: bands at 432 k-points) on 16 vCPUs, summing to 19 min.", "BoltzTraP2, band interpolation and Boltzmann transport, 3 runs (12 atoms, 22 bands): from 6 s (244 irreducible k-points) to 18 s (1,838 irreducible k-points) on 4 vCPUs (AMD EPYC), summing to 31 s.", "BoltzTraP2, band interpolation and Boltzmann transport (12 atoms, 22 bands, 5,186 irreducible k-points): 63 s on 32 vCPUs (Intel Xeon).", "Together these used 5.6 vCPU-hours."]}}